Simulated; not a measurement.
{"formula": "CsHg2PuBr8", "space_group": "P-1", "property": "magnetic ground state among collinear orders", "method": {"name": "r²SCAN+rVV10", "program": "dft", "known_error": "On compounds of Ce, Yb and the actinides in our tests, it told rightly whether a magnet has a net moment or is an antiferromagnet in 29 of 41, and gave moments to 30 of 43 that have no magnetic order."}, "notes": ["The moments are spins alone, and a site's is that within a sphere whose radius is about 0.4 of its atom's shortest bond.", "The values with spin–orbit coupling rest on a further run, with no atom moved and the spins started along c. All the others leave it out. A small change in an actinide's spin doesn't show that the coupling matters little.", "A partly filled 5f shell has several states in r²SCAN, and a calculation can end in one that is up to 0.1 eV per atom above the lowest, with another gap and another ranking of the magnetic orders.", "The moments on plutonium are the spins alone, without the orbital moment, which opposes the spin and is usually as large or larger. The real moments on plutonium, and their order, may be quite different, or they may vanish. With five 5f electrons plutonium's real moment is about 1 μB at most, and with six it is zero, so a larger spin here doesn't mean a larger real moment.", "r²SCAN puts the filled 5f levels of plutonium too high and the empty ones too low, so the real gap may be much wider than r²SCAN's, as it was by 1.5 to 2 eV in our tests of three dioxides.", "With spin–orbit coupling a gap in r²SCAN+rVV10 is usually too narrow, so it needn't be nearer the real one than the gap without."], "caution": "Some of these results are doubtful; see the notes after them.", "values": {"magnetic_order": "ferromagnetic", "kind_of_order_is_decided_in_this_method": false, "net_moment_μB_per_formula_unit": 5.0, "magnetisation_T": 0.14, "site_moments_μB": {"Pu": 4.79}, "with_spin_orbit": {"sizes_of_spin_moments_μB": {"Pu": 4.62}, "net_spin_moment_μB_per_formula_unit": 4.86}, "without_it_on_the_same_k_points": {"sizes_of_spin_moments_μB": {"Pu": 4.79}, "net_spin_moment_μB_per_formula_unit": 5.0}, "list_of_orders": [{"order": "spins opposed in none of the Pu–Pu pairs at 6.67 Å, none at 7.11 Å and all at 9.56 Å", "energy_meV_per_magnetic_atom": -2.4}, {"order": "spins opposed in all of the Pu–Pu pairs at 6.67 Å, none at 7.11 Å and none at 9.56 Å", "energy_meV_per_magnetic_atom": -0.2}, {"order": "spins opposed in all of the Pu–Pu pairs at 6.67 Å, all at 7.11 Å and none at 9.56 Å", "energy_meV_per_magnetic_atom": -0.1}, {"order": "parallel spins", "energy_meV_per_magnetic_atom": 0}]}, "structure": {"cell": {"a": 6.671, "b": 7.114, "c": 9.564, "alpha": 76.45, "beta": 77.73, "gamma": 81.75}, "sites": [["Cs", "1a", 0, 0, 0], ["Hg", "2i", 0.4833, 0.5435, 0.2083], ["Pu", "1g", 0, 0.5, 0.5], ["Br", "2i", 0.0815, 0.5223, 0.7819], ["Br", "2i", 0.1903, 0.8392, 0.3403], ["Br", "2i", 0.3929, 0.2753, 0.4402], ["Br", "2i", 0.5378, 0.7665, 0.9561]], "relaxed_in": "r²SCAN+rVV10", "starting_structure": "a calculated one from the Alexandria database"}, "ground_state": {"method": "r²SCAN+rVV10", "program": "dft", "energy_above_hull_meV_per_atom": 61}, "notes_on_the_results": {"notes": ["By their coarse meshes of k-points, the list's energies can be several meV off.", "The crystal's relaxation moved far from the starting structure.", "The crystal's strongest bonds, judged by their lengths, formed layers before its relaxation, and now form a three-dimensional network.", "The magnetic order is undecided, since the lowest states are too close to rank with confidence. One of them has opposed spins and no net moment, and the values are for another.", "This is the lowest state found from 12 collinear starts. The list's distances and energies, per Pu, are from rougher runs with fewer k-points, on the structure relaxed from parallel spins. With the full k-points, and relaxed only where that promised a gain, the best other state lies within 0.1 meV per Pu of it. The list leaves out further states, from +0.1 up."]}}